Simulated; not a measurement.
{"formula": "Ba3SnO5", "space_group": "I4/mcm", "property": "Seebeck coefficient against doping and temperature", "of": {"carriers": "holes"}, "method": {"name": "Boltzmann equation at a constant relaxation time, on HSE06's bands with spin–orbit coupling, as our own script fitted them to its levels and r²SCAN's", "program": "The DFT code and BoltzTraP2 26.3.1", "known_error": "In our only tests with gaps over 1 eV in r²SCAN, on three oxides and TiCoSb, whose gaps reach 2.2 eV, it fell short of all 14 measured coefficients, typically by a third."}, "notes": ["BoltzTraP2 interpolated the bands from 339 k-points that symmetry leaves distinct, and misses further points near the edges by about 1 meV.", "Each mass is that of one parabolic band with as many holes and the same conductivity or Seebeck coefficient.", "While one sign of carrier conducts, the coefficient depends on how the relaxation time changes with energy, and not on its length. The second set of values has scattering in proportion to the density of states, which in doped crystals missed measurements by more, nearly always falling short, and sometimes had the wrong sign.", "Doping only moves the Fermi level in the static crystal's bands, which is crude at 10²¹ per cm³. Phonon drag and polarons are left out, and whether the crystal can be so doped or so heated isn't calculated.", "The remaining notes are on the crystal's structure and ground state.", "The gap of an oxide of Zn, Cd, In or tetravalent Sn in r²SCAN is often half the real one."], "caution": "Some of these results are doubtful; see the notes after them.", "values": {"net_doping_per_cm3": [1e+18, 1e+19, 1e+20, 1e+21], "seebeck_coefficient_microvolt_per_K": {"300 K": [735, 537, 340, 154], "600 K": [798, 600, 401, 202], "900 K": [820, 622, 423, 221]}, "seebeck_coefficient_with_scattering_by_density_of_states_microvolt_per_K": {"300 K": [681, 483, 294, 146], "600 K": [803, 605, 408, 221], "900 K": [835, 636, 438, 239]}, "seebeck_coefficient_by_axis_microvolt_per_K": {"a": {"300 K": [735, 537, 340, 154], "600 K": [798, 599, 401, 202], "900 K": [819, 621, 422, 220]}, "c": {"300 K": [732, 534, 344, 163], "600 K": [840, 652, 456, 274], "900 K": [1079, 882, 685, 499]}}, "conductivity_over_relaxation_time_1e18_per_ohm_m_s": {"300 K": [0.018, 0.18, 1.8, 19], "600 K": [0.019, 0.19, 1.9, 19], "900 K": [0.019, 0.19, 1.9, 19]}, "conductivity_over_relaxation_time_by_axis_1e18_per_ohm_m_s": {"a": {"300 K": [0.027, 0.27, 2.7, 28], "600 K": [0.028, 0.28, 2.8, 28], "900 K": [0.028, 0.28, 2.8, 28]}, "c": {"300 K": [8.2e-05, 0.00082, 0.0081, 0.09], "600 K": [8.8e-05, 0.00089, 0.0089, 0.091], "900 K": [0.00019, 0.0019, 0.019, 0.22]}}, "fermi_level_below_the_valence_band_top_eV": {"300 K": [-0.15, -0.09, -0.03, 0.05], "600 K": [-0.35, -0.23, -0.11, 0.02], "900 K": [-0.57, -0.39, -0.21, -0.02]}, "conductivity_mass_in_electron_masses": {"300 K": [1.6, 1.6, 1.5, 1.5], "600 K": [1.5, 1.5, 1.5, 1.5], "900 K": [1.5, 1.5, 1.5, 1.5]}, "seebeck_mass_in_electron_masses": {"300 K": [6.5, 6.5, 6.5, 6.3], "600 K": [5.3, 5.3, 5.2, 4.9], "900 K": [4.2, 4.2, 4.1, 3.8]}, "highest_power_factor_over_relaxation_time_1e10_W_per_m_K2_s": {"300 K": 44, "600 K": 77, "900 K": 91}, "doping_at_that_power_factor_per_cm3": {"300 K": 1e+21, "600 K": 1e+21, "900 K": 1e+21}, "seebeck_coefficient_at_that_power_factor_microvolt_per_K": {"300 K": 154, "600 K": 202, "900 K": 221}, "gap_of_these_bands_eV": 2.88}, "structure": {"cell": {"a": 7.317, "c": 12.409}, "sites": [["Ba", "4a", 0, 0, 0.25], ["Ba", "8h", 0.1812, 0.6812, 0], ["Sn", "4b", 0, 0.5, 0.25], ["O", "4c", 0, 0, 0], ["O", "16l", 0.1474, 0.6474, 0.3481]], "relaxed_in": "r²SCAN", "starting_structure": "a calculated one from the Alexandria database"}, "ground_state": {"method": "r²SCAN", "program": "dft", "energy_above_hull_meV_per_atom": 111, "magnetic_order": "none"}, "notes_on_the_results": {"notes": ["The bands are r²SCAN's, corrected by a fit to HSE06's own levels at 35 k-points. Near the edges the fit misses a point that is left out of it by about 1 meV, on average.", "The bands have a gap of 2.88 eV, against a gap of 1.94 eV in r²SCAN with spin–orbit coupling.", "Within 0.3 eV of their top, the valence bands have maxima at Γ (one valley) and at Γ (one valley, 0.03 eV lower).", "The values without an axis are for grains of all orientations side by side. It can conduct under 5% as well along c as it does at best, so the coefficient there is of little use.", "The highest power factor is sought among the dopings of 10¹⁷ to 10²¹ per cm³ that give the coefficient the carriers' own sign, and leave the Fermi level within 0.5 eV of the gap. At 300, 600 and 900 K it is still rising at one of those limits."]}, "run_times": {"this_property": ["r²SCAN+SOC single point with band energies, 8 runs (18 atoms, 32 k-points): from 7 s (bands at 4 k-points) to 69 s (bands at 83 k-points) on 16 vCPUs, summing to 3.9 min.", "Gaussian-process model of a hybrid's correction to the bands, 3 runs: 2 s each on 4 vCPUs (AMD EPYC), summing to 6 s.", "HSE06+SOC single point with band energies, 3 runs (18 atoms, 16 k-points, light settings): from 1.8 min (bands at 12 k-points) to 2.8 min (bands at 9 k-points) on 32 vCPUs (Intel Xeon), summing to 6.5 min.", "BoltzTraP2, band interpolation and Boltzmann transport (18 atoms, 8 bands, 339 irreducible k-points): 5 s on 4 vCPUs (AMD EPYC).", "BoltzTraP2, band interpolation and search for valleys (18 atoms, 8 bands, 339 irreducible k-points): 3 s on 4 vCPUs (AMD EPYC).", "Together these used 4.5 vCPU-hours."]}}